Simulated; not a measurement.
{"formula": "CoC4N6", "space_group": "Pnnm", "property": "band gap", "method": {"name": "HSE06, without phonons or spin–orbit coupling", "program": "dft", "known_error": "In our tests on 44 magnetic insulators of 3d metals, HSE06 missed the measured gap, mostly an edge of absorption, by 0.7 eV on average, and was usually too wide."}, "notes": ["The least direct gap is taken within one spin.", "HSE06's band edges were sought on its k-mesh, at points where the ground state's bands lie at or near their edges, and where its own levels pointed to a narrower gap. So a place that symmetry doesn't fix is usually taken from those bands, and is only rough.", "HSE06 can open a false gap in a magnetic chalcogenide, pnictide or intermetallic compound of V, Cr, Fe, Co or Ni that is really a metal, or make a real gap far too wide: in one of our tests three times the measured one.", "Excitations within a partly filled d shell can absorb light far below this gap.", "Coordinates of k are in the reciprocal axes of the conventional cell.", "The remaining notes are on the crystal's structure and ground state.", "r²SCAN can choose the wrong magnetic order, or give one to a crystal that really has none."], "structure": {"cell": {"a": 6.029, "b": 7.057, "c": 7.38}, "sites": [["Co", "2a", 0, 0, 0], ["C", "8h", 0.2516, 0.3392, 0.1529], ["N", "4g", 0.1837, 0.2664, 0], ["N", "8h", 0.1964, 0.8945, 0.205]], "relaxed_in": "r²SCAN", "starting_structure": "a measured one from the Crystallography Open Database"}, "values": {"band_gap_eV": 3.98, "gap_type": "indirect", "valence_top_at": "zone-boundary point k = (0, 0, 0.5)", "conduction_bottom_at": "near k = (0, 0, 0.33)", "least_direct_gap_eV": 4.06, "least_direct_gap_at": "near k = (0, 0, 0.33)"}, "ground_state": {"method": "r²SCAN", "program": "dft", "energy_above_hull_meV_per_atom": 333, "band_gap_eV": 1.33, "magnetic_order": "ferromagnetic"}, "notes_on_the_results": {"notes": ["At their nearest, the two edges' k-points lie 0.14 Å⁻¹ apart.", "Both edges belong to the minority spin."]}, "run_times": {"this_property": ["HSE06 single point with band energies (22 atoms, 36 k-points, bands at 8 k-points, spin-polarised): 68 s on 16 vCPUs (AMD EPYC)."]}}